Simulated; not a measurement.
{"formula": "Ba2Pd2Cu", "space_group": "C2/c", "property": "plasma frequency and Fermi velocity", "method": {"name": "r²SCAN", "program": "The DFT code and BoltzTraP2 26.3.1", "known_error": "In our tests on 28 metals, its plasma frequencies missed the measured ones by 13% in the median and were mostly too high, most of all in the magnets Fe and FeSn, at 1.7 and 2.6 times the measured."}, "notes": ["BoltzTraP2 interpolated the bands from 617 irreducible k-points. The sums over the Fermi surface are at 300 K, without spin–orbit coupling. The plasma frequency is Drude's, unscreened. All electrons are taken to have one mean free path λ, which isn't calculated. Correlations that make electrons heavier are left out."], "values": {"plasma_frequency_eV": 2.41, "rms_fermi_velocity_1e5_m_per_s": 3.88, "resistivity_times_mean_free_path_1e-16_ohm_m2": 36.0, "lowest_plasma_frequency_eV": 1.93, "highest_plasma_frequency_eV": 2.97, "resistivity_times_mean_free_path_along_best_axis_1e-16_ohm_m2": 26.5, "resistivity_times_mean_free_path_along_worst_axis_1e-16_ohm_m2": 50.5}, "structure": {"cell": {"a": 10.014, "b": 6.063, "c": 8.613, "beta": 103}, "sites": [["Ba", "8f", 0.1529, 0.1312, 0.1551], ["Pd", "8f", 0.1215, 0.3762, 0.5045], ["Cu", "4e", 0, 0.6134, 0.25]], "relaxed_in": "r²SCAN", "starting_structure": "a calculated one from the Alexandria database"}, "ground_state": {"method": "r²SCAN", "program": "dft", "energy_above_hull_meV_per_atom": 55, "magnetic_order": "none"}, "notes_on_the_results": {"notes": ["The plasma frequency is 2.97 eV at 15° from a, 2.21 along b and 1.93 at 15° from the normal to the ab plane, with a root mean square of 2.41. On their own k-mesh, these sums have 0.38 states per eV and atom at the Fermi level.", "The resistivity times λ is 26.5 × 10⁻¹⁶ Ω m² at 19° from a, 38.6 along b and 50.5 at 19° from the normal to the ab plane, with a harmonic mean of 36.0."]}, "run_times": {"this_property": ["r²SCAN single point with band energies, 5 runs (10 atoms, 192 k-points): from 8 s (bands at 88 k-points) to 58 s (bands at 617 k-points) on 16 vCPUs, summing to 2.4 min.", "BoltzTraP2, band interpolation and Boltzmann transport, 3 runs (10 atoms, 5 bands): from 2 s (88 irreducible k-points) to 3 s (617 irreducible k-points) on 4 vCPUs (AMD EPYC), summing to 7 s.", "Together these used 39 vCPU-minutes."]}}